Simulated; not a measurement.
{"formula": "SrGeSe2", "space_group": "Pmc2_1", "property": "electric field gradients and quadrupole couplings", "method": {"name": "r²SCAN+rVV10", "program": "dft", "known_error": "In our tests on 74 crystals, 83 quadrupole couplings of various elements lay typically 10% from the measured ones, and within 25% four times in five, though small ones can be far off."}, "notes": ["The gradients are for atoms at rest. Vzz is the tensor's principal value of largest size. A coupling is the size of eQVzz/h, for the isotope's tabulated quadrupole moment Q (Stone, IAEA, INDC(NDS)-0833, 2021). A site's number counts its element's sites in the structure's order."], "caution": "Some of these results are doubtful; see the notes after them.", "structure": {"cell": {"a": 4.204, "b": 4.282, "c": 11.469}, "sites": [["Sr", "2a", 0, 0.2165, 0], ["Ge", "2b", 0.5, 0.3665, 0.2294], ["Se", "2a", 0, 0.2639, 0.718], ["Se", "2b", 0.5, 0.2851, 0.4377]], "relaxed_in": "r²SCAN+rVV10", "starting_structure": "a calculated one from the Open Quantum Materials Database"}, "values": {"sites": {"Sr": {"Vzz_1e21_V_per_m2": 3.1, "asymmetry": 0.89, "isotope": "87Sr", "quadrupole_coupling_size_MHz": 22.9, "highest_NQR_line_MHz": 3.55}, "Ge": {"Vzz_1e21_V_per_m2": -13.4, "asymmetry": 0.05, "Vzz_axis": "at 22° to its shortest bond (to Se)", "isotope": "73Ge", "quadrupole_coupling_size_MHz": 63.6, "highest_NQR_line_MHz": 10.6}, "Se1": {"Vzz_1e21_V_per_m2": -24.7, "asymmetry": 0.59}, "Se2": {"Vzz_1e21_V_per_m2": 25.8, "asymmetry": 0.17}}}, "ground_state": {"method": "r²SCAN+rVV10", "program": "dft", "energy_above_hull_meV_per_atom": 42, "magnetic_order": "none"}, "notes_on_the_results": {"notes": ["Among the atoms of Ge, Vzz lies along 2 different directions.", "By Löwdin's projections, Ge's p orbital along the axis of Vzz holds 0.83 electrons, and the two across it 0.64 each on average. These counts move charge from anions to cations, so they compare only between sites with like neighbours, and to about 0.03 electron. In our tests an imbalance of under 0.2 electron followed the gradient poorly.", "Where the asymmetry is near 1, Vzz's sign and axis say little.", "The remaining notes are on the crystal's structure and ground state.", "At its size, the gap in r²SCAN+rVV10 is typically 20 to 40% too narrow, by our tests, and can be under half the real one."]}, "run_times": {"this_property": ["r²SCAN+rVV10 single point with electric field gradients (8 atoms, 196 k-points): 54 s on 4 vCPUs (Intel Xeon).", "r²SCAN+rVV10 single point (8 atoms, 196 k-points): 87 s on 4 vCPUs (Intel Xeon).", "Together these used 9.4 vCPU-minutes."]}}